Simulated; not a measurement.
{"fragment": "O", "formula": "O", "covered_by": "CO*, 6 in the cell, or 5.7 a nm²", "face": "δ-Ni₂Si(100)", "about": "Part of a network of reactions for the thermal atomic layer deposition of Ni2Si on itself. The slab was cut from the crystal at rev-vdW-DF2's lattice (a = 5.016, b = 3.715, c = 7.040 Å), and is 6.9 Å thick, with its lowest 44% of atoms held and Ni outermost. In rev-vdW-DF2 it had the lowest surface energy, by only 1 to 3%, of 57 endings of 9 low-index faces that aren't polar, each in its smallest cell, at chemical potentials midway between those of the film's equilibria with its two neighbouring solids. In rev-vdW-DF2's tests of this slab with Cl, CO and an adatom, a finer k-mesh than the energies' moved an energy of adsorption by up to 0.007 eV (0.5%), a wider cell (where the site was the same) by 0.009 eV (0.7%), and more held layers by 0.07 eV (5.0%), where the percentages are of those energies' mean size. The film is taken to be this form of the crystal, though it may grow in another, or be amorphous.", "method": "Plane-wave PAW DFT in our DFT code. rev-vdW-DF2 made the structures and vibrations, from starts that learned potentials proposed, and r²SCAN+rVV10, optB88-vdW and RPBE are single points on those structures. optB88-vdW is close kin to rev-vdW-DF2, so their agreement shows little. RPBE has no dispersion, so it binds large fragments too weakly, to the slab and to each other. A star marks what is adsorbed. Energies are electronic, with no zero-point energy unless they say so. PET-MAD ran with D3 dispersion. The slab is Ni48Si24, with its lowest 32 atoms held, in a cell of 1.05 nm² by 22.5 Å, with a dipole correction. Its k-mesh is 2×2 shifted for structures and 3×3 for energies, which are extrapolated from a Gaussian smearing of 0.2 eV. Each energy had a search for lower electronic states. rev-vdW-DF2's also tested for a magnet, and the other methods have spin only where it found one. In a bond or a structure the slab's atoms are marked (s) and the layer's (l), and z is from the slab's highest atom under the layer alone. Atoms count as bonded within 1.22 times the sum of their covalent radii plus 0.1 Å, and hollows of different stacking aren't told apart. Wavenumbers are with the slab held still, so by the reduced mass the stretch of a bond to one of its atoms is too low, by up to about half where that atom is much the lighter. The layer is held still too, so the stretch of a heavy atom's bond to one of its light atoms can be several times too low. The layer's copies are spectators, and whatever the equation names is added to them. Every structure has that same count, which stay whole on the slab but are arranged anew, and its energy is taken against the layer alone, as its own search arranged it, which needn't be the lowest way. What is added can squeeze the spectators into the rest of a small cell, which can cost more than on a wide face at this coverage. Only a metal atom that is added, bare or in a complex, may bond to spectators, and not if one of its ligands is their like. Any other bond to one counts as another species, and so as another step. Whether such a layer would form, or last at a process's temperature, isn't tested here.", "the_layer_alone_in_rev-vdW-DF2": {"copies_by_their_bonds": {"C to 1 Ni": 6}}, "known_errors": ["Against 9 binding energies of H, O and small molecules on Ru, Rh and Ir, derived from measurements, the mean absolute error was 0.33 eV (29% of the mean size) in rev-vdW-DF2, 0.49 (43%) in r²SCAN+rVV10, 0.33 (29%) in optB88-vdW and 0.29 (25%) in RPBE. In rev-vdW-DF2, all of them were too strong. RPBE's error is mostly that of NH₃ and two alkanes, which it binds too weakly or not at all. In rev-vdW-DF2, 7 differences between them of over 0.2 eV (0.61 on average) were 25% off, and 100% had the right sign. So rev-vdW-DF2 missed our pass mark (0.2 eV and 25%, with differences under 50% off and 85% right in sign). Trends between faces are barely tested. No measured case had a halogen, a precursor or a large ligand, or was on Mo or a compound.", "That check is of clean faces. Among spectators only two values were checked, water's binding among O on Ru and CO's barrier to burning among O on Rh (with 0.44 of a layer, against the measured 0.5), and the mean absolute error was 0.18 eV (20% of the mean size) in rev-vdW-DF2, 0.33 (37%) in r²SCAN+rVV10, 0.18 (21%) in optB88-vdW and 0.27 (30%) in RPBE. These are too few for a pass.", "A lower arrangement may exist. A fragment that is no step's reactant has seldom had such a start.", "Of 161 random states and tops on covered faces, a search twice as long from another seed found one lower by over 0.1 eV for 29 (18%), by 1.12 eV at most, and only a higher one for 25. It found one for 1 of the 2 that had none.", "In 14 random cases with no spin in the narrower cells, VASP's r²SCAN+rVV10 gave the saddles' heights over their two ends within 0.008 eV of this program's on average (1.0% of their mean size), and 0.04 eV at worst."], "search": "The learned potential PET-MAD relaxed 64 starts, and then 32 changes to the lowest. Some were set aside, as it bonded to a spectator (4 starts). Another learned potential relaxed the lowest again. DFT relaxed 2 of the proposed structures.", "reaction": "H2O(g) → O* + H2(g)", "its_energy_eV": {"covered": {"rev-vdW-DF2": -0.21, "r²SCAN+rVV10": -0.32, "optB88-vdW": -0.32, "RPBE": 0.21, "range": "0.53 eV, 200% of their mean size (0.11 eV without RPBE)", "signs": "differ, but only by RPBE's"}, "clean": {"rev-vdW-DF2": -0.27, "r²SCAN+rVV10": -0.35, "optB88-vdW": -0.35, "RPBE": 0.05}}, "rise_from_the_clean_face_eV": {"rev-vdW-DF2": 0.06, "r²SCAN+rVV10": 0.03, "optB88-vdW": 0.03, "RPBE": 0.15, "range": "0.12 eV, of values near zero (0.03 eV without RPBE)", "signs": "too near zero to tell"}, "in_rev-vdW-DF2": {"bonded": "O to 1 Ni and 1 Si", "bonded_on_the_clean_face": "O to 1 Ni and 1 Si", "bonds_to_the_slab_Å": {"O1–Si(s)": [1.61], "O1–Ni(s)": [1.87]}, "bader_charge_e": -1.34, "work_function_eV": {"the_layer_alone": 5.7, "with_it": 5.8}, "wavenumbers_cm-1": "154 433 723", "to_the_nearest_spectators_Å": ["O1–C(l) 3.48", "O1–C(l) 3.78", "O1–C(l) 3.79"], "structure_Å": "O1 0.00 0.00 0.53; Si(s) 0.81 0.86 -0.56; Ni(s) -0.95 -1.01 -0.73; C(l) 2.25 2.37 1.74; C(l) -3.27 1.71 1.36; C(l) 1.89 -3.18 1.36"}, "run_times": ["a search for a fragment's layers with the learned potential PET-MAD (112 atoms): 4,357 s on 16 vCPUs (AMD EPYC).", "anneals by molecular dynamics, and relaxations with a learned potential, and not DFT (84 atoms): 110 s on one shared H100.", "relaxations with a learned potential, and not DFT, 2 runs (84 to 85 atoms): 2 s each on one shared H100.", "rev-vdW-DF2 relaxation of a slab in our DFT code, 7 runs (84 to 85 atoms): 94 to 495 s each on 16 vCPUs (AMD EPYC, Intel Xeon).", "rev-vdW-DF2 single point on a slab in our DFT code, with a search for lower electronic states, 3 runs (84 to 85 atoms): 34 to 642 s each on 16 vCPUs (AMD EPYC, Intel Xeon).", "a search for a fragment's poses with the learned potential PET-MAD (73 atoms): 83 s on 16 vCPUs (AMD EPYC).", "a search for a fragment's poses among spectators with the learned potential PET-MAD (85 atoms): 548 s on 16 vCPUs (Intel Xeon).", "r²SCAN+rVV10 single point on a slab in our DFT code, with a search for lower electronic states, 2 runs (84 to 85 atoms): 184 to 208 s each on 16 vCPUs (AMD EPYC).", "optB88-vdW single point on a slab in our DFT code, with a search for lower electronic states, 2 runs (84 to 85 atoms): 62 to 494 s each on 16 vCPUs (AMD EPYC, Intel Xeon).", "RPBE single point on a slab in our DFT code, with a search for lower electronic states, 2 runs (84 to 85 atoms): 29 to 42 s each on 16 vCPUs (AMD EPYC).", "rev-vdW-DF2 force constants of an adsorbate by finite differences in our DFT code (85 atoms): 293 s on 16 vCPUs (Intel Xeon)."]}